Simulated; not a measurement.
{"formula": "CsI", "space_group": "Pm-3m", "property": "surface energy and band edges", "of": {"face": "(2 1 1)", "termination": "half a plane of CsI, with CsI at 1.85 Å beneath it as cut"}, "method": {"name": "r²SCAN+rVV10 on a slab, with HSE06 for the band edges that are marked so", "program": "dft", "known_error": "In our tests on ten faces, ionisation energies were on average 0.4 eV off in HSE06 and 0.8 in r²SCAN, and up to 1.1 and 1.7 too low (MgO), and seven faces' affinities 0.3 and 0.4 eV off on average, and up to 0.9 and 1.2; the surface energy is untested."}, "notes": ["The cut leaves half of one plane on each side, and a face that ends in a whole plane can have very different values.", "The cut breaks 15.9 Cs–I (3.93 Å) bonds per nm², for the two new faces together.", "The slab is bare and stoichiometric. A learned potential (PET-OMat) chose its cut and starting positions, from which r²SCAN+rVV10 relaxed it, with its middle held. A reconstruction may have been missed.", "The remaining notes are on the crystal's structure and ground state.", "The gap of a halide in r²SCAN+rVV10 is typically 25 to 35% too narrow, by our tests.", "With spin–orbit coupling a gap in r²SCAN+rVV10 is usually too narrow, so it needn't be nearer the real one than the gap without."], "caution": "The crystal's structure or ground state is in some doubt; see the notes after the results.", "values": {"surface_energy_J_per_m2": 0.23, "ionisation_energy_eV": 5.46, "electron_affinity_eV": 0.93, "ionisation_energy_hse06_eV": 5.82, "electron_affinity_hse06_eV": 0.85, "gap_at_face_eV": 4.53, "tensile_surface_stress_averaged_over_directions_N_per_m": 0.2, "outer_atoms_move_out_from_slab_middle_A": {"I": 0.06, "Cs": -0.03}}, "measured": ["Measured on CsI (Pm-3m): electron affinity 0.1 eV.", "Measured on CsI (Pm-3m): ionisation energy 6.4 eV (photoemission threshold).", "Measured on CsI (Pm-3m): ionisation energy 6.45 eV (photoelectric threshold)."], "structure": {"cell": {"a": 4.536}, "sites": [["Cs", "1a", 0, 0, 0], ["I", "1b", 0.5, 0.5, 0.5]], "relaxed_in": "r²SCAN+rVV10", "starting_structure": "a measured one from the Crystallography Open Database", "slab": {"atoms": 44, "thickness_A": 20.4, "surface_cell": {"a": 7.86, "b": 12.83, "gamma": 90.0}}}, "ground_state": {"method": "r²SCAN+rVV10", "program": "dft", "energy_above_hull_meV_per_atom": 0, "magnetic_order": "none"}, "notes_on_the_results": {"notes": ["The values leave out spin–orbit coupling, which takes the crystal's gap from 4.53 to 4.28 eV, and can move both band edges.", "Another cut of this face gives 0.23 J/m².", "The remaining notes are on the crystal's structure and ground state.", "Only estimates put some other structures of this formula higher, so one may still be lower. They rest partly on stored DFT results in the DFT code's r²SCAN, shifted by a fit to the scale of the DFT code's r²SCAN+rVV10, and partly on a structure that a learned potential relaxed, and DFT didn't."]}, "run_times": {"this_property": ["The learned potential PET-OMat, first guess at the structure, which DFT may not use (2 atoms): 11 s on 4 vCPUs (Intel Xeon).", "The learned potential PET-OMat, screening and relaxations of candidate slabs, 3 runs (at most 128 atoms): from 12 s (1 face) to 37 s (8 faces) on 16 vCPUs, summing to 63 s.", "r²SCAN+rVV10 relaxation in a fixed cell, 3 runs (cell with vacuum): from 23 s (10 atoms, 12 k-points, 3 steps) to 31 s (12 atoms, 9 k-points, 4 steps) on 4 vCPUs (AMD EPYC), summing to 85 s.", "r²SCAN+rVV10 relaxation in a fixed cell, 7 runs (cell with vacuum): from 9 s (14 atoms, 12 k-points, 2 steps) to 35 s (20 atoms, 9 k-points, 4 steps) on 16 vCPUs, summing to 2.4 min.", "r²SCAN+rVV10 single point, 16 runs: from 6 s (2 atoms, 160 k-points) to 39 s (20 atoms, 16 k-points, cell with vacuum) on 4 vCPUs, summing to 5.3 min.", "r²SCAN+rVV10 single point, 3 runs (cell with vacuum): from 14 s (22 atoms, 12 k-points) to 30 s (44 atoms, 6 k-points) on 16 vCPUs (AMD EPYC), summing to 65 s.", "r²SCAN+rVV10 single point with band energies, 5 runs (cell with vacuum): from 12 s (14 atoms, 20 k-points, bands at 22 k-points) to 91 s (44 atoms, 6 k-points, bands at 17 k-points) on 16 vCPUs (AMD EPYC), summing to 2.7 min.", "r²SCAN+rVV10 single point with band energies, 2 runs (2 atoms, bands at 1 k-point): 4 s (54 k-points) and 4 s (5×5×5 k-mesh) on 4 vCPUs (Intel Xeon).", "HSE06 single point with band energies (2 atoms, 54 k-points, bands at 1 k-point): 6 s on 16 vCPUs (AMD EPYC).", "HSE06 single point, 5 runs (cell with vacuum): from 12 s (10 atoms, 6 k-points) to 40 s (32 atoms, 2 k-points) on 16 vCPUs (AMD EPYC), summing to 1.7 min.", "Together these used 2.9 vCPU-hours.", "These runs were for 5 cuts of its faces together."]}}